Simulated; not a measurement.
{"formula": "CaLa2Rh9", "space_group": "R-3m", "property": "Bader charges", "method": {"name": "r²SCAN, with Bader's analysis of the density", "program": "our DFT code", "known_error": "In our tests on over 100 crystals, our DFT code's and VASP's mean charges of an element differed by 0.01 e in the median, and by about 0.3 e at most, in perchlorates, where our DFT code's match a calculation with all the electrons."}, "notes": ["Sites are numbered by element in the order of the structure's list, and are given only where an element's atoms differ by 0.05 e or more.", "A Bader charge is not an oxidation state: in a salt it's usually smaller, and in an alloy it also counts how the atoms share the space.", "Our own script averages the atoms' charges, and gives any maximum of the density on a bond between two like atoms of a non-metal or metalloid to those atoms.", "Electrons between the atoms, as in an electride, count as an atom's unless the density has a maximum there."], "values": {"mean_charges_e": {"Ca": 1.42, "La": 1.42, "Rh": -0.47}, "charges_of_unlike_sites_e": {"Rh1": -0.67, "Rh2": -0.29, "Rh3": -0.5}, "mean_basin_volumes_Å3": {"Ca": 12.9, "La": 19.8, "Rh": 18.0}}, "structure": {"cell": {"a": 5.295, "c": 26.469}, "sites": [["Ca", "3a", 0, 0, 0], ["La", "6c", 0, 0, 0.137], ["Rh", "3b", 0, 0, 0.5], ["Rh", "6c", 0, 0, 0.3321], ["Rh", "18h", 0.1653, 0.8347, 0.4134]], "relaxed_in": "r²SCAN", "starting_structure": "a calculated one from the Alexandria database"}, "ground_state": {"method": "r²SCAN", "program": "our DFT code", "energy_above_hull_meV_per_atom": 28, "magnetic_order": "none"}, "run_times": {"this_property": ["Our DFT code, r²SCAN single point with Bader charges (12 atoms, 500 k-points): 35 s on 4 vCPUs (AMD EPYC)."]}}